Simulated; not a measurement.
{"formula": "SnGeTe2", "space_group": "Pnma", "property": "band gap under pressure", "method": {"name": "r²SCAN+rVV10, from cells of slightly less and more volume with the shape and atoms relaxed, at 0 K", "program": "dft", "known_error": "In our tests of r²SCAN on nine mostly stiff crystals without moments, the gap's dE/d ln V was on average 1.0 eV from the measured one and its dE/dP 7 meV per GPa, though a soft crystal's error per GPa can be many times that."}, "notes": ["Its molecules, chains or layers are only weakly bound to one another, so the modulus, and any slope per GPa, is rough.", "The slopes leave out spin–orbit coupling, which can change them."], "caution": "Some of these results are doubtful; see the notes after them.", "structure": {"cell": {"a": 6.444, "b": 4.175, "c": 19.996}, "sites": [["Sn", "4c", 0.156, 0.25, 0.057], ["Ge", "4c", 0.3279, 0.25, 0.8365], ["Te", "4c", 0.1172, 0.25, 0.4266], ["Te", "4c", 0.3943, 0.25, 0.6592]], "relaxed_in": "r²SCAN+rVV10", "starting_structure": "a calculated one from the Alexandria database"}, "values": {"gap_slope_with_pressure_meV_per_GPa": -257, "gap_slope_with_log_volume_eV": 4.84, "least_direct_gap_slope_with_log_volume_eV": 2.24, "hydrostatic_bulk_modulus_GPa": 18.8}, "ground_state": {"method": "r²SCAN+rVV10", "program": "dft", "energy_above_hull_meV_per_atom": 109, "band_gap_eV": 0.3, "band_gap_with_spin_orbit_eV": 0.22, "magnetic_order": "none"}, "notes_on_the_results": {"notes": ["With 1% less and more volume (steps of 0.01 in ln V), and the shape and atoms relaxed, the pressure changes by +0.20 and −0.18 GPa, which is a bulk modulus of 18.8 GPa. Each 1% of volume changes a by 0.30%, b by −0.01% and c by 0.71%.", "The r²SCAN+rVV10 gap changes by −49 meV when squeezed and by +48 meV when stretched, so dE/d ln V is 4.84 eV and dE/dP is −257.3 meV per GPa.", "The least direct gap changes by −23 meV when squeezed and by +22 meV when stretched, so its dE/d ln V is 2.24 eV and its dE/dP is −119.1 meV per GPa.", "In this method a strain lowers the structure's energy, so it is mechanically unstable, and these results are for it with its symmetry kept.", "The remaining notes are on the crystal's structure and ground state.", "Another structure of this formula, one from Alexandria in space group R-3m, lies 73 meV per atom below the crystal.", "In r²SCAN+rVV10, a gap as narrow as this crystal's is often half the real one, or less."]}, "run_times": {"this_property": ["r²SCAN+rVV10 relaxation in a fixed cell, 6 runs (16 atoms, 80 k-points): from 28 s (1 step) to 62 s (6 steps) on 16 vCPUs (Intel Xeon), summing to 4.3 min.", "r²SCAN+rVV10 single point with band energies, 3 runs (16 atoms, 48 k-points, bands at 74 k-points): 39 to 46 s each on 16 vCPUs (Intel Xeon), summing to 2.1 min.", "Together these used 1.7 vCPU-hours."]}}